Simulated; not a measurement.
{"formula": "C26H34N2O4S4", "space_group": "P-1", "property": "Bader charges", "method": {"name": "r²SCAN+rVV10, with Bader's analysis of the density", "program": "our DFT code", "known_error": "In our tests on over 100 crystals, our DFT code's and VASP's mean charges of an element differed by 0.01 e in the median, and by about 0.3 e at most, in perchlorates, where our DFT code's match a calculation with all the electrons."}, "notes": ["Sites are numbered by element in the order of the structure's list, and are given only where an element's atoms differ by 0.05 e or more.", "A Bader charge is not an oxidation state: in a salt it's usually smaller, and in an alloy it also counts how the atoms share the space.", "Our own script averages the atoms' charges, and gives any maximum of the density on a bond between two like atoms of a non-metal or metalloid to those atoms."], "caution": "The crystal's structure or ground state is in some doubt; see the notes after the results.", "values": {"mean_charges_e": {"C": 0.14, "H": 0.04, "O": -1.19, "N": -0.59, "S": 0.21}, "charges_of_unlike_sites_e": {"C1": -0.09, "C2": -0.01, "C3": -0.12, "C4": -0.02, "C5": 0.0, "C6": -0.2, "C7": -0.02, "C8": 1.63, "C9": -0.21, "C10": -0.02, "C11": 0.01, "C12": 0.47, "C13": 0.44, "H1": 0.02, "H2": 0.06, "H3": 0.04, "H4": 0.04, "H5": 0.05, "H6": 0.03, "H7": 0.02, "H8": 0.03, "H9": 0.04, "H10": 0.08, "H11": 0.01, "H12": 0.04, "H13": 0.01, "H14": 0.08, "H15": 0.05, "H16": 0.05, "H17": 0.06, "O1": -1.23, "O2": -1.15, "S1": 0.16, "S2": 0.26}, "mean_basin_volumes_Å3": {"C": 9.2, "H": 6.4, "O": 15.9, "N": 12.1, "S": 22.2}}, "structure": {"cell": {"a": 7.046, "b": 8.003, "c": 12.425, "alpha": 87.63, "beta": 83.18, "gamma": 65.81}, "sites": [["C", "2i", 0.032, 0.2897, 0.153], ["C", "2i", 0.0744, 0.7709, 0.3707], ["C", "2i", 0.0922, 0.1694, 0.5321], ["C", "2i", 0.1641, 0.3974, 0.1199], ["C", "2i", 0.2852, 0.8585, 0.7635], ["C", "2i", 0.2936, 0.7204, 0.6969], ["C", "2i", 0.3201, 0.7731, 0.0564], ["C", "2i", 0.404, 0.0922, 0.8118], ["C", "2i", 0.4167, 0.2473, 0.4221], ["C", "2i", 0.4239, 0.9424, 0.7387], ["C", "2i", 0.4288, 0.1102, 0.3519], ["C", "2i", 0.4428, 0.6645, 0.6024], ["C", "2i", 0.4532, 0.6983, 0.1484], ["H", "2i", 0.0044, 0.7962, 0.2945], ["H", "2i", 0.0207, 0.1946, 0.4563], ["H", "2i", 0.0684, 0.701, 0.9096], ["H", "2i", 0.0645, 0.5414, 0.1072], ["H", "2i", 0.1299, 0.1454, 0.1658], ["H", "2i", 0.174, 0.8456, 0.369], ["H", "2i", 0.1738, 0.6249, 0.375], ["H", "2i", 0.1539, 0.8405, 0.0859], ["H", "2i", 0.1971, 0.0246, 0.5369], ["H", "2i", 0.1723, 0.9051, 0.8344], ["H", "2i", 0.2653, 0.3892, 0.1819], ["H", "2i", 0.2619, 0.3395, 0.0445], ["H", "2i", 0.3412, 0.6599, 0.0033], ["H", "2i", 0.3259, 0.0409, 0.3686], ["H", "2i", 0.366, 0.8704, 0.0082], ["H", "2i", 0.3947, 0.6174, 0.2043], ["H", "2i", 0.3838, 0.3844, 0.8807], ["O", "2i", 0.2672, 0.1515, 0.8873], ["O", "2i", 0.4465, 0.8459, 0.2144], ["N", "2i", 0.4355, 0.5262, 0.5431], ["S", "2i", 0.1263, 0.6079, 0.7218], ["S", "2i", 0.2368, 0.3111, 0.5371]], "relaxed_in": "r²SCAN+rVV10", "starting_structure": "a measured one from the Crystallography Open Database"}, "ground_state": {"method": "r²SCAN+rVV10", "program": "our DFT code", "energy_above_hull_meV_per_atom": 168, "magnetic_order": "none"}, "notes_on_the_results": {"notes": ["The remaining notes are on the crystal's structure and ground state.", "Its volume ends 5% smaller than in the measured structure from which it began. The calculation leaves out thermal and zero-point expansion.", "In our tests on crystals of molecules, so narrow a gap in r²SCAN+rVV10 was typically 25 to 40% narrower than HSE06's, which may itself be too narrow."]}, "run_times": {"this_property": ["Our DFT code, r²SCAN+rVV10 single point with Bader charges (70 atoms, 80 k-points): 45 s on 16 vCPUs (AMD EPYC)."]}}